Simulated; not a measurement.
{"formula": "C16H20N10O4S2Zn", "space_group": "P-1", "property": "effective masses", "method": {"name": "r²SCAN+rVV10 without spin–orbit coupling or phonons, as the bare bands' conductivity masses, averaged over each edge's carriers at 300 K", "program": "The DFT code and BoltzTraP2 26.3.1"}, "notes": ["A carrier's mass is the harmonic mean over directions.", "The distance to the next band is the least at one k-point, among the states within 0.1 eV of the edge.", "A density-of-states mass gives the effective density of states at 300 K, and can lie under the conductivity mass where a band isn't parabolic.", "Values are capped at 50 mₑ. A heavier mass is only rough, and the interpolation's noise can make it far too light.", "Coordinates of k are in the reciprocal axes of the conventional cell.", "The remaining notes are on the crystal's structure and ground state.", "In a crystal of molecules, the gap in r²SCAN+rVV10 was typically 35 to 45% narrower than by G₀W₀ in our tests."], "structure": {"cell": {"a": 6.502, "b": 9.122, "c": 10.105, "alpha": 67.22, "beta": 80.35, "gamma": 73.49}, "sites": [["Zn", "1a", 0, 0, 0], ["C", "2i", 0.0701, 0.2105, 0.3417], ["C", "2i", 0.1058, 0.7157, 0.2946], ["C", "2i", 0.1969, 0.6251, 0.4257], ["C", "2i", 0.2662, 0.2767, 0.9294], ["C", "2i", 0.3141, 0.8992, 0.2384], ["C", "2i", 0.3482, 0.6773, 0.4654], ["C", "2i", 0.4135, 0.8159, 0.3682], ["C", "2i", 0.4224, 0.1231, 0.603], ["O", "2i", 0.0742, 0.8464, 0.6738], ["O", "2i", 0.242, 0.8555, 0.8952], ["N", "2i", 0.1221, 0.3463, 0.2459], ["N", "2i", 0.1603, 0.853, 0.2027], ["N", "2i", 0.1813, 0.1325, 0.4629], ["N", "2i", 0.188, 0.1674, 0.951], ["N", "2i", 0.3316, 0.1967, 0.483], ["H", "2i", 0.0162, 0.3201, 0.7387], ["H", "2i", 0.0459, 0.4036, 0.1539], ["H", "2i", 0.1493, 0.5144, 0.4964], ["H", "2i", 0.1409, 0.0288, 0.5395], ["H", "2i", 0.1829, 0.8238, 0.8297], ["H", "2i", 0.2514, 0.3788, 0.2582], ["H", "2i", 0.3354, 0.7579, 0.958], ["H", "2i", 0.3596, 1.0079, 0.1605], ["H", "2i", 0.3801, 0.0148, 0.6862], ["H", "2i", 0.4153, 0.6129, 0.5695], ["S", "2i", 0.3725, 0.4286, 0.9009]], "relaxed_in": "r²SCAN+rVV10", "starting_structure": "a measured one from the Crystallography Open Database"}, "values": {"electron_mass_mₑ": 7.4, "electron_masses_by_direction_mₑ": {"along b": 2.8, "at 24° from [1−11]": 30, "at 12° from [10−1]": "over 50"}, "electron_density_of_states_mass_mₑ": 8.9, "effective_density_of_conduction_states_at_300_K_per_cm3": 6.6e+20, "conduction_bottom_at": "zone-boundary point k = (0, 0, 0.5)", "distance_to_the_next_conduction_band_eV": 0.11, "hole_mass_mₑ": 9.2, "hole_masses_by_direction_mₑ": {"at 11° from [110]": 5.5, "at 21° from [1−10]": 11, "at 19° from the normal to the ab plane": 17}, "hole_density_of_states_mass_mₑ": 6.6, "effective_density_of_valence_states_at_300_K_per_cm3": 4.2e+20, "valence_top_at": "zone-boundary point k = (0, 0, 0.5)", "distance_to_the_next_valence_band_eV": 0.0}, "ground_state": {"method": "r²SCAN+rVV10", "program": "dft", "energy_above_hull_meV_per_atom": 201, "magnetic_order": "none"}, "notes_on_the_results": {"notes": ["Electrons, whose edge lies at the zone-boundary point k = (0, 0, 0.5): 2.75 mₑ along b, 30.2 at 24° from [1−11] and 120 at 12° from [10−1], with a harmonic mean of 7.41. Their density-of-states mass, with all bands and valleys, is 8.88 mₑ. At the edge's own wavevector, the next band lies 0.34 eV higher. Among the states within 0.1 eV of the edge, that vertical distance falls to about 0.11 eV.", "The remaining notes are on the crystal's structure and ground state.", "Its volume ends 5% smaller than in the measured structure from which it began. The calculation leaves out thermal and zero-point expansion."], "on_the_method": {"known_error": "We have no test on crystals of molecules or on bands as narrow as its electrons' and holes', whose masses depend strongly on the functional, and whose real carriers often hop as small polarons."}}, "run_times": {"this_property": ["r²SCAN+rVV10 single point with band energies, 5 runs (53 atoms, 24 k-points): from 18 s (bands at 62 k-points) to 48 s (bands at 294 k-points) on 16 vCPUs, summing to 2.8 min.", "BoltzTraP2, band interpolation and Boltzmann transport (53 atoms, 8 bands, 481 irreducible k-points): 7 s on 4 vCPUs (AMD EPYC).", "Together these used 46 vCPU-minutes."]}}